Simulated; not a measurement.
{"formula": "CaHPO3·H2O", "space_group": "P2_1/c", "property": "electronic permittivity and Born charges", "method": {"name": "HSE06 perturbation theory, with the ions held, on the structure from r²SCAN+rVV10", "program": "dft", "known_error": "In our tests of HSE06 on 19 crystals without moments, the electronic permittivity was typically 2% from the measured one, and at worst 35% too low, but no tested crystal was molecular or hydrogen-bonded."}, "notes": ["The indices and the reflectance, at normal incidence, hold well below the gap and above the vibrations, and the polarisability is by Clausius and Mossotti's relation. A single permittivity is a mean over directions, and the single index and the reflectance follow from the mean electronic permittivity. The principal indices are listed lowest first, and the birefringence is their spread.", "Tensors have x along a and y in the plane of a and b, and a Born tensor is that of the atom at its site's listed position, with a row for each direction of the field. An element's sites are numbered in the structure's order.", "The structure's stability wasn't tested in HSE06.", "The remaining notes are on the crystal's structure and ground state.", "The gap in r²SCAN+rVV10 is typically 20 to 30% too narrow, by our tests."], "structure": {"cell": {"a": 7.52, "b": 6.67, "c": 7.904, "beta": 109.88}, "sites": [["Ca", "4e", 0.1075, 0.1333, 0.3486], ["H", "4e", 0.3132, 0.0549, 0.7182], ["H", "4e", 0.3955, 0.7311, 0.5146], ["H", "4e", 0.4984, 0.0888, 0.6749], ["P", "4e", 0.2272, 0.6391, 0.5119], ["O", "4e", 0.067, 0.704, 0.9556], ["O", "4e", 0.1803, 0.0211, 0.8635], ["O", "4e", 0.2616, 0.559, 0.7], ["O", "4e", 0.3604, 0.1032, 0.6244]], "relaxed_in": "r²SCAN+rVV10", "starting_structure": "a measured one from the Crystallography Open Database"}, "values": {"electronic_permittivity": 2.5, "refractive_index": 1.58, "principal_refractive_indices": [1.566, 1.572, 1.602], "birefringence": 0.036, "reflectance_below_the_gap": 0.051, "electronic_polarisability_Å3_per_formula_unit": 7.41, "electronic_permittivity_tensor": [[2.47, 0, 0], [0, 2.45, 0], [0, 0, 2.57]], "born_charges_e": [{"site": "Ca", "mean": 2.43, "tensor": [[2.19, -0.18, -0.01], [-0.15, 2.58, 0.07], [-0.05, 0.18, 2.52]]}, {"site": "H1", "mean": 0.59, "tensor": [[0.76, 0.14, -0.36], [0.17, 0.4, -0.09], [-0.42, -0.07, 0.62]]}, {"site": "H2", "mean": -0.22, "tensor": [[-0.28, -0.03, -0.01], [-0.02, -0.2, -0.01], [-0.01, -0.01, -0.2]]}, {"site": "H3", "mean": 0.64, "tensor": [[1.04, 0.02, 0.34], [0.03, 0.34, 0.02], [0.48, -0.01, 0.54]]}, {"site": "P", "mean": 2.81, "tensor": [[2.17, -0.37, 0], [-0.41, 2.88, 0.01], [-0.02, 0.01, 3.38]]}, {"site": "O1", "mean": -1.67, "tensor": [[-1.66, -0.47, -0.07], [-0.56, -1.86, -0.18], [-0.05, -0.13, -1.51]]}, {"site": "O2", "mean": -1.7, "tensor": [[-1.29, -0.09, 0.12], [-0.03, -1.92, 0.59], [0.05, 0.58, -1.88]]}, {"site": "O3", "mean": -1.67, "tensor": [[-1.47, -0.18, 0.08], [-0.19, -1.29, 0.39], [0.21, 0.45, -2.25]]}, {"site": "O4", "mean": -1.2, "tensor": [[-1.46, -0.12, -0.08], [-0.09, -0.93, 0.02], [-0.19, 0.02, -1.21]]}]}, "ground_state": {"method": "r²SCAN+rVV10", "program": "dft", "energy_above_hull_meV_per_atom": 18, "magnetic_order": "none"}, "notes_on_the_results": {"notes": ["Light that passes straight through the layers has indices of 1.566 and 1.600, which differ by 0.033."]}, "run_times": {"this_property": ["HSE06 single point (36 atoms, 8 k-points): 23 s on 16 vCPUs (Intel Xeon).", "HSE06 DFPT permittivity and Born charges with their ground state (36 atoms, 8 k-points, further k-points of its own for the field's response): 1.9 min on 16 vCPUs (Intel Xeon).", "Together these used 37 vCPU-minutes."]}}